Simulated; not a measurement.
{"material": "amorphous SiO₂/largely crystalline HfO₂ with an oxide layer of Gd, at 10.9×10¹⁴ cations/cm²", "family": "thinner and thicker dipole layers between amorphous silica and largely crystalline hafnia", "design": {"dopant": "Gd", "codopant": null, "share": 50, "cations": 12}, "added_cations_1e14_per_cm2": {"Gd": 10.88}, "method": "Learned potentials made this structure. NEP89 quenched the two films, and PET-MAD relaxed them, and then, with every mass set to 25 u, melted the middle of the stack at 5000 K, held it at 3200 K for 4.5 ps, cooled it to 1400 K in 9 ps and then to 100 K, and relaxed it. r²SCAN in VASP at 420 eV (PAW, Γ point, dipole correction) then relaxed it for up to 12 steps, towards 0.12 eV/Å. Atoms tagged 0 stayed where the potentials put them, and those tagged 2 moved as one body. A threshold shift is the vacuum step of a blank, which is the same stack with a layer of HfO₂, less this stack's. The learned potential is poor for open 4f shells, so it melted Y in place of Gd, and only the DFT relaxation tells the two apart. There Gd is trivalent, with its 4f electrons held in the core, so their levels are left out of the gap. Our DFT code has no PAW file of Eu, Gd or Yb with 4f in the core, so VASP calculated these cells. The undoped ones are our DFT code's. The blank's layer has as many cations as this one. What HSE06 adds to the blank is taken from a blank with eight. No cell was tested for whether bonds still join the silica to the hafnia.", "check_against_measurements": "At this dose the method failed its check. With La, Al and Y, mean shifts from the blank were 0.37 V off, where predicting no shift gives 0.29, though the three came out in the measured order. From the stack with no layer, which wasn't the check's zero, they were 0.20 V off. The measured values were interpolated or scaled from other doses, and the other elements and quantities are unchecked at this one. Measured with Gd alone, in other stacks: about −0.35 V from a cap of unknown dose, though +0.11 V without the gate's silicon overlayer (Caraveo-Frescas et al., Applied Physics Letters, 2012).", "limits": "There is no silicon channel, gate metal or fixed charge, and the layer was put at the interface by hand. The potentials have no explicit long-range electrostatics. PET-MAD's energies favour large dipoles more than r²SCAN's do, so it probably exaggerates differences between layers. The slab's free faces can set its gap. The melt's height is fixed by an assumed volume for each oxide, which the added thickness mostly repeats.", "note": "This is one small glass. Its step scatters from glass to glass by 0.6 to 1.2 V, depending on the layer, so only the mean of many is a prediction. A state's shares are of its weight inside VASP's PAW spheres, and another division would give other shares.", "zero_of_the_shifts": "The blank only adds HfO₂ to HfO₂, which should shift nothing, yet its vacuum step lies 0.41 ± 0.05 V from that of the stack with no layer, for an unknown cause. So the zero of these shifts is unsure by about that much, and those from the blank were mostly more negative than the measured ones.", "threshold_shift_of_all_cells_V": {"mean": -0.701, "standard_error": 0.078, "cells": 128, "mean_from_the_stack_with_no_layer": -0.291}, "r2SCAN": {"vacuum_step_hafnia_less_silica_eV": -0.006, "slab_gap_eV": 3.763, "highest_filled_state_shares": {"O": 0.91, "Si": 0.0, "Hf": 0.05, "Gd": 0.03}, "lowest_empty_state_shares": {"O": 0.36, "Si": 0.13, "Hf": 0.02, "Gd": 0.49}, "threshold_shift_V": -1.452, "largest_force_left_eV_per_angstrom": 0.252, "dopants": {"Gd": {"effective_coordination_number": 5.4, "oxygen_bond_angstrom": 2.299, "share_of_its_oxygens_on_Si": 0.37, "share_of_its_oxygens_on_Hf": 0.53}}, "Si_O_Si_bridges": 42, "oxygens_on_one_Si": 12, "O_O_bonds": 0}, "structure_from_the_learned_potentials": {"cell_angstrom": [10.5, 10.5, 30.0], "elements": "O O O O O O O O O Si O O Si Si O Si Si Si O O O O O O O Si O O O O O Si O O O O O O O O O O Si Si Si O Si O O O Si O O O Si Si O O Si Si Si O Si O Si Si O O Si O Si Si O Hf O O O O O O O Hf Hf O O O Hf Hf O Hf O O O Hf Hf O Hf O O O Hf O O O O O O Hf O O O O Hf O O Hf O Hf Hf O O O O Hf O Hf O O O O O Hf O Hf Hf O Hf Hf O Hf O Hf O O Gd Gd O Gd O O Gd O O O Gd O O O O Gd Gd Gd O O O O O Gd Gd O O Gd O Gd", "tags": "100100010010101110101101110110001101111000110010000000101110111110110000222121121221112121122211111112121211212221111122122112111222221221222122111111111111111111111111111111", "positions_angstrom": [[5.326, 1.778, 11.436], [7.977, 2.748, 6.816], [0.426, 9.484, 7.398], [4.787, 7.819, 13.738], [2.584, 2.646, 5.688], [4.185, 0.449, 6.149], [9.515, 9.741, 5.211], [1.666, 5.82, 9.851], [2.039, 4.202, 7.714], [7.746, 1.691, 8.011], [1.154, 0.368, 10.221], [6.371, 1.012, 7.554], [2.512, 0.846, 9.402], [0.568, 9.525, 5.771], [3.88, 1.296, 14.71], [5.3, 5.078, 9.65], [1.446, 6.632, 11.256], [9.56, 9.828, 8.186], [6.5, 10.476, 10.076], [1.297, 8.131, 5.274], [8.674, 6.006, 10.078], [3.683, 10.304, 9.766], [8.597, 4.931, 5.574], [8.113, 4.967, 12.284], [7.462, 2.231, 9.529], [10.271, 1.706, 15.089], [0.085, 3.268, 6.186], [10.037, 3.721, 11.025], [5.964, 6.062, 10.779], [8.351, 9.051, 7.43], [9.152, 0.88, 8.016], [5.559, 10.349, 6.807], [10.394, 7.566, 14.917], [1.354, 8.24, 10.909], [2.138, 6.81, 7.45], [2.923, 2.224, 10.112], [9.686, 9.289, 9.692], [7.844, 1.669, 11.988], [10.472, 6.232, 11.86], [9.245, 4.48, 8.158], [2.243, 1.184, 7.84], [7.773, 6.522, 7.525], [9.421, 5.161, 11.266], [5.786, 8.49, 12.644], [9.147, 3.828, 6.65], [1.614, 5.299, 5.391], [2.845, 2.399, 14.221], [8.038, 7.598, 5.188], [1.598, 0.23, 5.438], [6.657, 4.666, 8.785], [1.607, 3.85, 6.196], [4.051, 5.562, 8.708], [10.165, 6.702, 6.554], [6.602, 9.758, 5.667], [6.79, 1.411, 10.788], [1.216, 6.734, 6.115], [9.875, 2.168, 16.592], [7.1, 7.402, 12.608], [5.158, 9.609, 9.718], [2.69, 1.112, 6.271], [6.713, 5.852, 12.214], [2.551, 6.282, 12.321], [0.374, 9.498, 10.781], [5.171, 8.647, 11.077], [3.984, 2.673, 11.24], [8.066, 5.465, 8.706], [4.606, 4.022, 10.65], [3.114, 2.736, 12.604], [8.619, 6.443, 6.152], [5.19, 9.317, 8.039], [2.451, 5.576, 8.462], [8.099, 9.102, 5.818], [5.512, 4.098, 22.994], [4.043, 7.599, 24.382], [2.747, 2.352, 24.757], [4.157, 5.965, 20.905], [5.189, 9.348, 24.807], [6.874, 7.657, 19.255], [9.571, 7.639, 18.945], [8.042, 4.1, 22.804], [3.111, 3.836, 14.909], [6.629, 5.848, 23.285], [1.378, 2.352, 23.282], [1.674, 2.401, 21.137], [6.919, 5.856, 21.13], [3.587, 9.322, 16.282], [1.379, 9.35, 23.279], [0.333, 5.873, 19.246], [10.44, 2.348, 24.808], [2.934, 0.634, 20.737], [4.289, 4.228, 19.187], [2.748, 9.353, 24.754], [2.746, 5.855, 24.755], [4.042, 0.599, 24.384], [8.345, 4.061, 20.663], [4.155, 9.353, 20.792], [2.876, 4.128, 20.695], [4.169, 0.518, 18.896], [2.212, 2.13, 17.173], [6.816, 4.005, 19.328], [5.671, 9.396, 19.372], [2.792, 7.6, 22.797], [1.613, 9.318, 21.126], [5.187, 5.848, 24.807], [9.692, 0.172, 15.008], [7.997, 5.852, 24.761], [6.9, 2.303, 21.167], [2.681, 0.246, 17.436], [0.262, 4.101, 22.995], [6.876, 9.432, 21.088], [0.263, 7.601, 22.994], [10.441, 9.35, 24.807], [9.293, 7.6, 24.387], [8.045, 4.722, 15.434], [9.409, 2.333, 20.532], [5.661, 5.881, 19.495], [0.435, 6.102, 17.195], [0.342, 9.282, 19.392], [4.041, 4.098, 24.385], [8.042, 0.6, 22.802], [9.419, 9.354, 20.904], [7.999, 2.352, 24.762], [8.044, 7.599, 22.803], [5.511, 2.344, 19.43], [1.608, 5.822, 21.085], [6.63, 2.351, 23.287], [4.437, 7.62, 18.831], [6.851, 0.726, 19.13], [9.426, 0.27, 18.78], [2.792, 0.601, 22.798], [5.514, 0.601, 22.995], [9.295, 0.599, 24.386], [0.264, 0.6, 22.991], [1.378, 5.852, 23.281], [3.027, 7.62, 20.649], [5.189, 2.349, 24.812], [6.63, 9.35, 23.284], [8.282, 0.627, 20.639], [5.516, 7.599, 22.994], [9.292, 4.1, 24.388], [7.998, 9.353, 24.76], [8.309, 7.605, 20.67], [2.79, 4.101, 22.8], [10.44, 5.851, 24.809], [3.391, 3.974, 17.16], [9.006, 6.565, 16.324], [3.446, 6.316, 16.026], [7.312, 3.722, 17.179], [1.676, 4.241, 18.972], [6.466, 9.794, 13.321], [1.648, 7.68, 16.321], [6.087, 9.603, 17.244], [5.321, 2.753, 17.415], [9.536, 2.576, 13.896], [0.288, 2.418, 18.68], [1.588, 0.529, 19.233], [9.356, 4.304, 18.717], [7.099, 1.644, 15.544], [5.83, 4.977, 13.256], [5.182, 7.583, 16.685], [3.82, 5.763, 13.884], [9.031, 8.903, 13.902], [10.182, 9.993, 12.147], [1.039, 9.53, 17.331], [9.431, 5.838, 20.802], [6.138, 5.717, 17.406], [4.132, 2.305, 20.855], [8.251, 0.017, 16.915], [7.466, 3.229, 13.936], [7.974, 8.489, 15.786], [1.309, 1.806, 14.425], [10.041, 1.816, 11.922], [1.663, 7.584, 19.139], [5.477, 0.07, 15.208]]}, "structure_after_r2SCAN": {"cell_angstrom": [10.5, 10.5, 30.0], "elements": "O O O O O O O O O Si O O Si Si O Si Si Si O O O O O O O Si O O O O O Si O O O O O O O O O O Si Si Si O Si O O O Si O O O Si Si O O Si Si Si O Si O Si Si O O Si O Si Si O Hf O O O O O O O Hf Hf O O O Hf Hf O Hf O O O Hf Hf O Hf O O O Hf O O O O O O Hf O O O O Hf O O Hf O Hf Hf O O O O Hf O Hf O O O O O Hf O Hf Hf O Hf Hf O Hf O Hf O O Gd Gd O Gd O O Gd O O O Gd O O O O Gd Gd Gd O O O O O Gd Gd O O Gd O Gd", "tags": "100100010010101110101101110110001101111000110010000000101110111110110000222121121221112121122211111112121211212221111122122112111222221221222122111111111111111111111111111111", "positions_angstrom": [[5.443, 1.909, 11.408], [7.977, 2.748, 6.816], [0.426, 9.484, 7.398], [4.901, 8.058, 13.743], [2.584, 2.646, 5.688], [4.185, 0.449, 6.149], [9.515, 9.741, 5.211], [1.649, 5.861, 9.822], [2.039, 4.202, 7.714], [7.746, 1.691, 8.011], [1.215, 0.516, 10.182], [6.371, 1.012, 7.554], [2.577, 0.965, 9.393], [0.568, 9.525, 5.771], [3.559, 1.489, 14.988], [5.316, 5.148, 9.648], [1.483, 6.809, 11.144], [9.56, 9.828, 8.186], [6.541, 10.502, 10.066], [1.297, 8.131, 5.274], [8.751, 6.136, 9.975], [3.754, 10.444, 9.752], [8.597, 4.931, 5.574], [8.148, 5.222, 12.162], [7.473, 2.268, 9.499], [10.124, 2.044, 14.937], [0.085, 3.268, 6.186], [10.097, 3.901, 10.989], [6.021, 6.246, 10.631], [8.351, 9.051, 7.43], [9.152, 0.88, 8.016], [5.559, 10.349, 6.807], [10.354, 7.93, 14.813], [1.441, 8.386, 10.708], [2.138, 6.81, 7.45], [3.056, 2.366, 10.018], [9.708, 9.377, 9.707], [7.994, 1.685, 11.917], [10.519, 6.448, 11.787], [9.245, 4.48, 8.158], [2.243, 1.184, 7.84], [7.773, 6.522, 7.525], [9.494, 5.345, 11.203], [5.796, 8.714, 12.559], [9.147, 3.828, 6.65], [1.614, 5.299, 5.391], [2.711, 2.584, 14.167], [8.038, 7.598, 5.188], [1.598, 0.23, 5.438], [6.657, 4.666, 8.785], [1.607, 3.85, 6.196], [4.051, 5.562, 8.708], [10.165, 6.702, 6.554], [6.602, 9.758, 5.667], [6.887, 1.429, 10.784], [1.216, 6.734, 6.115], [9.697, 2.525, 16.414], [7.133, 7.668, 12.454], [5.178, 9.671, 9.694], [2.69, 1.112, 6.271], [6.769, 6.115, 12.076], [2.632, 6.555, 12.175], [0.451, 9.638, 10.725], [5.108, 8.719, 11.035], [4.068, 2.751, 11.216], [8.066, 5.465, 8.706], [4.641, 4.181, 10.766], [3.184, 2.595, 12.561], [8.619, 6.443, 6.152], [5.19, 9.317, 8.039], [2.451, 5.576, 8.462], [8.099, 9.102, 5.818], [5.537, 4.52, 22.593], [4.067, 8.021, 23.98], [2.772, 2.774, 24.356], [4.196, 6.378, 20.553], [5.214, 9.77, 24.406], [6.941, 8.122, 18.877], [9.63, 8.032, 18.544], [8.067, 4.522, 22.403], [2.997, 4.095, 14.617], [6.654, 6.27, 22.884], [1.403, 2.774, 22.881], [1.681, 2.807, 20.72], [6.961, 6.293, 20.743], [3.626, 9.604, 16.081], [1.404, 9.772, 22.878], [0.395, 6.266, 18.938], [10.465, 2.77, 24.407], [2.977, 1.039, 20.351], [4.369, 4.643, 18.879], [2.772, 9.775, 24.353], [2.771, 6.277, 24.354], [4.067, 1.02, 23.983], [8.369, 4.499, 20.316], [4.163, 9.769, 20.406], [2.949, 4.544, 20.348], [4.206, 0.963, 18.514], [2.076, 2.57, 16.867], [6.847, 4.394, 19.014], [5.666, 9.794, 19.022], [2.817, 8.022, 22.396], [1.64, 9.71, 20.74], [5.212, 6.27, 24.406], [9.55, 0.526, 14.774], [8.022, 6.273, 24.36], [6.884, 2.681, 20.791], [2.696, 0.679, 17.011], [0.287, 4.523, 22.594], [6.886, 9.886, 20.7], [0.288, 8.023, 22.593], [10.466, 9.772, 24.406], [9.318, 8.022, 23.986], [8.042, 5.013, 15.16], [9.384, 2.759, 20.248], [5.723, 6.285, 19.136], [0.525, 6.34, 16.914], [0.389, 9.697, 19.046], [4.066, 4.52, 23.984], [8.067, 1.022, 22.401], [9.447, 9.736, 20.54], [8.023, 2.774, 24.361], [8.069, 8.021, 22.402], [5.525, 2.75, 19.073], [1.655, 6.271, 20.708], [6.654, 2.772, 22.886], [4.52, 7.998, 18.52], [6.926, 1.172, 18.715], [9.496, 0.683, 18.521], [2.817, 1.023, 22.397], [5.539, 1.022, 22.594], [9.32, 1.021, 23.984], [0.288, 1.022, 22.59], [1.402, 6.274, 22.88], [3.074, 8.017, 20.262], [5.214, 2.771, 24.41], [6.655, 9.772, 22.883], [8.291, 1.04, 20.291], [5.541, 8.021, 22.593], [9.317, 4.522, 23.987], [8.023, 9.775, 24.359], [8.354, 8.026, 20.295], [2.814, 4.522, 22.399], [10.464, 6.272, 24.408], [3.321, 4.417, 16.905], [8.966, 6.841, 16.228], [3.537, 6.554, 15.863], [7.468, 3.934, 16.91], [1.747, 4.661, 18.678], [6.4, 10.099, 13.094], [1.712, 8.028, 16.173], [6.08, 10.028, 16.952], [5.322, 3.192, 17.071], [9.495, 2.978, 13.752], [0.352, 2.793, 18.484], [1.662, 0.881, 18.86], [9.4, 4.73, 18.422], [7.051, 1.961, 15.299], [5.865, 5.258, 13.104], [5.396, 7.924, 16.291], [3.858, 5.996, 13.754], [8.976, 9.135, 13.739], [10.327, 10.125, 12.106], [1.041, 10.0, 16.953], [9.464, 6.278, 20.454], [6.382, 6.133, 17.128], [4.138, 2.717, 20.486], [8.227, 0.321, 16.732], [7.399, 3.5, 13.704], [7.793, 8.698, 15.57], [1.149, 2.058, 14.186], [10.213, 1.984, 11.942], [1.722, 7.996, 18.713], [5.437, 0.412, 15.009]]}, "run_times": ["melt and quench of 2 cells with the learned potential PET-MAD, 64 runs (174 atoms): 2,160 to 6,438 s each on 4 vCPUs (AMD EPYC, Intel Xeon).", "r²SCAN relaxation in VASP, 128 runs (174 atoms): 1,332 to 7,507 s each on 16 vCPUs (AMD EPYC, Intel Xeon).", "HSE06 single point in VASP, 4 runs (174 atoms): 1,498 to 1,744 s each on 16 vCPUs (AMD EPYC)."]}